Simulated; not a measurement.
{"series": "W(CH3)6* + H* → W(CH3)5* + CH4* on tetragonal WSi₂(112)", "what_changes": "the layer that covers the face", "about": "These values are gathered from the members' own records, and the series may have further members that aren't given here. A pair of members is compared in the methods that have both. The methods disagree on it if two put it in opposite orders, each by more than any stated margin, and it's otherwise too close to tell if one is within that margin. Signs are counted likewise. A percentage is null where the mean size is within the margin. Agreement between methods doesn't show that they're right.", "quantities": [{"quantity": "the top above the reactants, in eV", "methods_and_checks": ["Plane-wave PAW DFT. rev-vdW-DF2 made the structures and vibrations, from starts that learned potentials proposed, and r²SCAN+rVV10, optB88-vdW and RPBE are single points on those structures. optB88-vdW is close kin to rev-vdW-DF2, so their agreement shows little. RPBE has no dispersion, so it binds large fragments too weakly, to the slab and to each other. A star marks what is adsorbed. Energies are electronic, with no zero-point energy unless they say so. PET-MAD ran with D3 dispersion. A covered cell keeps its whole layer, and no barrier to getting through that is counted. Against 15 barriers of small molecules on Ru, Rh, Ir and NiAl, derived from measurements (three are those of functionals that match molecular beams, one of them RPBE), the mean absolute error was 0.41 eV (46% of the mean size) in rev-vdW-DF2, 0.50 (55%) in r²SCAN+rVV10, 0.35 (39%) in optB88-vdW and 0.16 (18%) in RPBE. On average rev-vdW-DF2 put the 7 from the gas 0.56 eV (77%) too low, the 5 splittings on the surface 0.29 eV (31%) too low and the 3 recombinations 0.28 eV (22%) too high. In rev-vdW-DF2, 29 differences between them of over 0.2 eV (0.87 on average) were 58% off, and 86% had the right sign. So rev-vdW-DF2 missed our pass mark (0.2 eV and 25%, with differences under 50% off and 85% right in sign). RPBE met it. Trends between faces are barely tested. No measured case had a halogen, a precursor or a large ligand, or was on Mo or a silicide. That check is of clean faces. Among spectators only two values were checked, water's binding among O on Ru and CO's barrier to burning among O on Rh (with 0.44 of a layer, against the measured 0.5), and the mean absolute error was 0.18 eV (20% of the mean size) in rev-vdW-DF2, 0.33 (37%) in r²SCAN+rVV10, 0.18 (21%) in optB88-vdW and 0.27 (30%) in RPBE. These are too few for a pass."], "members": [{"member": "none", "rev-vdW-DF2": 0.93, "r²SCAN+rVV10": 1.07, "optB88-vdW": 1.0, "RPBE": 1.3}, {"member": "H*, 9 in the cell, or 7.2 a nm²", "note": "Its own record lists doubts. ", "rev-vdW-DF2": 0.46, "r²SCAN+rVV10": 0.51, "optB88-vdW": 0.54, "RPBE": 0.66}], "agreement": {"margin": 0.05, "all methods but RPBE": {"on_each_member's_sign": {"agree": 2, "disagree": 0}, "on_each_pair's_order": {"agree": 1, "disagree": 0}}, "all methods": {"on_each_member's_sign": {"agree": 2, "disagree": 0}, "on_each_pair's_order": {"agree": 1, "disagree": 0}}, "r²SCAN+rVV10 against rev-vdW-DF2": {"on_each_member's_sign": {"agree": 2, "disagree": 0}, "on_each_pair's_order": {"agree": 1, "disagree": 0}, "mean_difference": 0.095, "mean_absolute_difference_as_percent_of_the_mean_size": 13.7, "mean_absolute_difference_in_changes_between_members_as_percent_of_their_mean_size": 19.1}, "optB88-vdW against rev-vdW-DF2": {"on_each_member's_sign": {"agree": 2, "disagree": 0}, "on_each_pair's_order": {"agree": 1, "disagree": 0}, "mean_difference": 0.075, "mean_absolute_difference_as_percent_of_the_mean_size": 10.8, "mean_absolute_difference_in_changes_between_members_as_percent_of_their_mean_size": 2.1}, "RPBE against rev-vdW-DF2": {"on_each_member's_sign": {"agree": 2, "disagree": 0}, "on_each_pair's_order": {"agree": 1, "disagree": 0}, "mean_difference": 0.285, "mean_absolute_difference_as_percent_of_the_mean_size": 41.0, "mean_absolute_difference_in_changes_between_members_as_percent_of_their_mean_size": 36.2}}}]}